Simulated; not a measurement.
{"formula": "NiCu14Au", "space_group": "Amm2", "property": "electric field gradients and quadrupole couplings", "method": {"name": "r²SCAN", "program": "dft", "known_error": "These runs use's own PAW data, which differ from the ground state's."}, "notes": ["The gradients are for atoms at rest. Vzz is the tensor's principal value of largest size. A coupling is the size of eQVzz/h, for the isotope's tabulated quadrupole moment Q (Stone, IAEA, INDC(NDS)-0833, 2021). A site's number counts its element's sites in the structure's order.", "Spin–orbit coupling is left out, which can move the gradients at and beside Au. In our tests it moved some heavy elements' by next to nothing, and Bi's in Bi₂Se₃ by over half."], "caution": "Some of these results are doubtful; see the notes after them.", "values": {"sites": {"Ni": {"Vzz_1e21_V_per_m2": null}, "Cu1": {"Vzz_1e21_V_per_m2": null}, "Cu2": {"Vzz_1e21_V_per_m2": null}, "Cu3": {"Vzz_1e21_V_per_m2": null}, "Cu4": {"Vzz_1e21_V_per_m2": -0.89, "asymmetry": 0.15, "isotope": "63Cu", "quadrupole_coupling_size_MHz": 4.73, "highest_NQR_line_MHz": 2.37}, "Cu5": {"Vzz_1e21_V_per_m2": -1.59, "asymmetry": 0.82, "isotope": "63Cu", "quadrupole_coupling_size_MHz": 8.46, "highest_NQR_line_MHz": 4.68}, "Cu6": {"Vzz_1e21_V_per_m2": null}, "Cu7": {"Vzz_1e21_V_per_m2": -0.93, "asymmetry": 0.66, "isotope": "63Cu", "quadrupole_coupling_size_MHz": 4.97, "highest_NQR_line_MHz": 2.66}, "Au": {"Vzz_1e21_V_per_m2": -8.7, "asymmetry": 0.47, "Vzz_axis": "along b (towards a neighbouring Ni)", "isotope": "197Au", "quadrupole_coupling_size_MHz": 115, "highest_NQR_line_MHz": 59.6}}}, "structure": {"cell": {"a": 8.342, "b": 5.126, "c": 8.832}, "sites": [["Ni", "2a", 0, 0, 0], ["Cu", "2b", 0.5, 0, 0.1649], ["Cu", "2b", 0.5, 0, 0.6655], ["Cu", "4c", 0.2493, 0, 0.8329], ["Cu", "4c", 0.2568, 0, 0.3296], ["Cu", "4d", 0, 0.2493, 0.2494], ["Cu", "4e", 0.5, 0.2486, 0.9142], ["Cu", "8f", 0.2557, 0.2448, 0.0831], ["Au", "2a", 0, 0, 0.4997]], "relaxed_in": "r²SCAN", "starting_structure": "a calculated one from the Alexandria database"}, "ground_state": {"method": "r²SCAN", "program": "dft", "energy_above_hull_meV_per_atom": 27, "magnetic_order": "none"}, "notes_on_the_results": {"notes": ["In 10²¹ V/m², Vzz comes out as −1.23 (asymmetry 0.07) at Ni, −0.55 (asymmetry 0.14) at Cu1, −0.38 (asymmetry 0.30) at Cu2, −0.79 (asymmetry 0.44) at Cu3 and +0.12 (asymmetry 0.18) at Cu6. That isn't given as a value, since it changes much with the k-points.", "At Au, a coarser mesh of k-points changes the gradient by 5%.", "By Löwdin's projections in the DFT code, Au's d orbitals hold 9.71 electrons, and dxy + dx²−y² − (dxz + dyz)/2 − dz² is +0.02, with z along the axis of Vzz. These counts move charge from anions to cations, so they compare only between sites with like neighbours, and to about 0.03 electron. A positive imbalance makes Vzz more positive, but uneven p orbitals, which aren't counted, often outweigh it.", "The gradient at Au is less sure than the known error says. Those of linear gold(I) were 11 to 38% too small, and those of square-planar gold(III) up to 1.9 mm/s off, most of all where the measured one is near zero.", "At Cu4, Cu5 and Cu7, a coarser mesh of k-points may change the gradient by up to a quarter, or by 0.04 × 10²¹ V/m² where it is small.", "Where the asymmetry is near 1, Vzz's sign and axis say little."]}, "run_times": {"this_property": ["r²SCAN single point with electric field gradients (16 atoms, 1,080 k-points): 5.5 min on 4 vCPUs (Intel Xeon).", "r²SCAN single point with electric field gradients on a coarser k-mesh as a check (16 atoms, 500 k-points): 97 s on 4 vCPUs (Intel Xeon).", "r²SCAN single point (16 atoms, 1,200 k-points): 53 s on 16 vCPUs (AMD EPYC).", "Together these used 43 vCPU-minutes."]}}